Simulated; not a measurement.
{"formula": "Ti4ZnGe7", "space_group": "I-4m2", "property": "plasma frequency and Fermi velocity", "method": {"name": "r²SCAN", "program": "The DFT code and BoltzTraP2 26.3.1", "known_error": "In our tests on 28 metals, its plasma frequencies missed the measured ones by 13% in the median and were mostly too high, most of all in the magnets Fe and FeSn, at 1.7 and 2.6 times the measured."}, "notes": ["BoltzTraP2 interpolated the bands from 273 irreducible k-points. The sums over the Fermi surface are at 300 K, without spin–orbit coupling. The plasma frequency is Drude's, unscreened. All electrons are taken to have one mean free path λ, which isn't calculated. Correlations that make electrons heavier are left out."], "structure": {"cell": {"a": 3.657, "c": 28.493}, "sites": [["Ti", "4e", 0, 0, 0.1777], ["Ti", "4f", 0, 0.5, 0.0758], ["Zn", "2a", 0, 0, 0], ["Ge", "2b", 0, 0, 0.5], ["Ge", "2c", 0, 0.5, 0.25], ["Ge", "2d", 0, 0.5, 0.75], ["Ge", "4e", 0, 0, 0.3471], ["Ge", "4f", 0, 0.5, 0.588]], "relaxed_in": "r²SCAN", "starting_structure": "a calculated one, made by putting other elements into a structure from the Materials Project or the Crystallography Open Database and relaxing it with the learned potential PET-OMat"}, "values": {"plasma_frequency_eV": 2.6, "rms_fermi_velocity_1e5_m_per_s": 3.39, "resistivity_times_mean_free_path_1e-16_ohm_m2": 26.5, "lowest_plasma_frequency_eV": 1.51, "highest_plasma_frequency_eV": 3.0, "resistivity_times_mean_free_path_along_best_axis_1e-16_ohm_m2": 20.3, "resistivity_times_mean_free_path_along_worst_axis_1e-16_ohm_m2": 68.9}, "ground_state": {"method": "r²SCAN", "program": "dft", "energy_above_hull_meV_per_atom": 31, "magnetic_order": "none"}, "notes_on_the_results": {"notes": ["The plasma frequency is 3.00 eV in the ab plane and 1.51 along c, with a root mean square of 2.60. On their own k-mesh, these sums have 0.36 states per eV and atom at the Fermi level.", "The resistivity times λ is 20.3 × 10⁻¹⁶ Ω m² in the ab plane and 68.9 along c, with a harmonic mean of 26.5."]}, "run_times": {"this_property": ["r²SCAN single point with band energies (12 atoms, 256 k-points, bands at 51 k-points): 31 s on 4 vCPUs (AMD EPYC).", "r²SCAN single point with band energies, 4 runs (12 atoms, 256 k-points): from 14 s (bands at 132 k-points) to 32 s (bands at 320 k-points) on 16 vCPUs (AMD EPYC), summing to 1.7 min.", "BoltzTraP2, band interpolation and Boltzmann transport, 3 runs (12 atoms, 4 bands): from 2 s (51 irreducible k-points) to 2 s (273 irreducible k-points) on 4 vCPUs (AMD EPYC), summing to 6 s.", "Together these used 29 vCPU-minutes."]}}